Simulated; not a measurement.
{"formula": "SrCeI4", "space_group": "C2/c", "property": "surface energy and work function", "of": {"face": "(1 1 -1)", "termination": "half a plane of I, with I at 1.38 Å beneath it as cut"}, "method": {"name": "r²SCAN on a slab", "program": "dft", "known_error": "In our r²SCAN tests on four faces of Fe and Ni, work functions were 0.25 to 1.0 eV too low, and Fe's mean surface energy matched measurement; other magnets' are untested."}, "notes": ["The slab was started in the crystal's magnetic order, and no other was tried at the face.", "Its f electrons can settle in other orbitals than the crystal's, which isn't checked directly. In our tests that moved a metal's surface energy by about 0.1 J/m², and made an oxide's far too high.", "The surface stress is rough: in our test on one face of a metal, it went from 0.8 to 1.9 N/m with the mesh and the thickness.", "The moments are sizes, for each element's outermost atoms, however deep those lie. Each is within a sphere whose radius is about 0.4 of its atom's shortest bond, so a change in that bond at the face changes the value by that alone.", "The cut leaves half of one plane on each side, and a face that ends in a whole plane can have very different values.", "The cut breaks 5.5 Ce–I (3.35 to 3.45 Å), 2.8 Sr–I (3.36 Å) and 1.4 Ce–Ce (3.80 Å) bonds per nm², for the two new faces together.", "The slab's atoms weren't shaken in DFT, so any distortion that orders the orbitals at the face may have been missed. In our tests with a U on six faces whose ions have a choice of orbitals, shaking lowered two surface energies, by 12 and 23%.", "The slab is bare and stoichiometric. A learned potential (PET-OMat) chose its cut and starting positions, from which r²SCAN relaxed it. A reconstruction may have been missed, and no other thickness was tried.", "The values leave out spin–orbit coupling.", "The remaining notes are on the crystal's structure and ground state.", "r²SCAN leaves the 4f electron of trivalent Ce at the Fermi level, which can make an insulator a metal. A partly filled 4f shell has several states in r²SCAN, and a calculation can end in one that is up to 0.1 eV per atom above the lowest.", "Without a U, r²SCAN can turn an insulating oxide or halide with moments into a metal.", "r²SCAN can give a metal moments that are too large, or that the real one lacks, and can choose the wrong order."], "caution": "Some of these results are doubtful; see the notes after them.", "values": {"surface_energy_J_per_m2": 0.27, "work_function_eV": 3.11, "tensile_surface_stress_averaged_over_directions_N_per_m": 0.2, "outer_atoms_move_out_from_slab_middle_A": {"I": -0.01}, "moment_within_spheres_of_topmost_atoms_μB": {"Ce": 1.56}, "their_moment_within_spheres_in_the_crystal_μB": {"Ce": 1.43}}, "structure": {"cell": {"a": 10.354, "b": 15.004, "c": 7.539, "beta": 124.72}, "sites": [["Sr", "4e", 0, 0.1356, 0.25], ["Ce", "4e", 0, 0.5014, 0.25], ["I", "8f", 0.1233, 0.3224, 0.5883], ["I", "8f", 0.1943, 0.0614, 0.7612]], "relaxed_in": "r²SCAN", "starting_structure": "a measured one from the Crystallography Open Database", "slab": {"atoms": 48, "thickness_A": 13.3, "surface_cell": {"a": 9.77, "b": 14.87, "gamma": 86.8}}}, "ground_state": {"method": "r²SCAN", "program": "dft", "energy_above_hull_meV_per_atom": 0, "magnetic_order": "antiferromagnetic"}, "notes_on_the_results": {"notes": ["The atoms of so soft a crystal can stay where the learned potential left them, with forces under the limit, so the outer atoms' moves are unsure.", "In r²SCAN+U (U = 1 eV on Ce) the crystal is a metal. Here it's relaxed and cut without the U, which our slabs keep only for closed shells, or for magnets with a clear gap. The slab's d or f electrons may still have settled in other orbitals than the crystal's, which isn't checked directly.", "Another cut of this face gives 0.21 J/m².", "The remaining notes are on the crystal's structure and ground state.", "In its magnetic order, a distortion shifts atoms by up to 0.01 Å, which is averaged out in the structure that is given."]}, "run_times": {"this_property": ["The learned potential PET-OMat, first guess at the structure, which DFT may not use (24 atoms): 17 s on 4 vCPUs (AMD EPYC).", "The learned potential PET-OMat, screening and relaxations of candidate slabs, 3 runs (at most 96 atoms): from 84 s (1 face) to 4.8 min (15 faces) on 16 vCPUs (AMD EPYC), summing to 8.1 min.", "r²SCAN relaxation in a fixed cell, 4 runs (48 atoms, 12 k-points, spin-polarised, cell with vacuum): from 7.6 min (4 steps) to 25 min (6 steps) on 16 vCPUs (Intel Xeon), summing to 55 min.", "r²SCAN single point, 7 runs (spin-polarised): from 12 min (24 atoms, 216 k-points) to 26 min (48 atoms, 24 k-points, cell with vacuum) on 16 vCPUs (Intel Xeon), summing to 2.0 h.", "Together these used 49 vCPU-hours.", "These runs were for 4 cuts of its faces together."]}}